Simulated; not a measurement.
{"material": "amorphous SiO₂/largely crystalline HfO₂ with an oxide layer of Y, at 3.6×10¹⁴ cations/cm²", "family": "thinner and thicker dipole layers between amorphous silica and largely crystalline hafnia", "design": {"dopant": "Y", "codopant": null, "share": 50, "cations": 4}, "added_cations_1e14_per_cm2": {"Y": 3.63}, "method": "Learned potentials made this structure. NEP89 quenched the two films, and PET-MAD relaxed them, and then, with every mass set to 25 u, melted the middle of the stack at 5000 K, held it at 3200 K for 4.5 ps, cooled it to 1400 K in 9 ps and then to 100 K, and relaxed it. r²SCAN at 500 eV (PAW, Γ point, dipole correction) then relaxed it for up to 12 steps, towards 0.12 eV/Å. Atoms tagged 0 stayed where the potentials put them, and those tagged 2 moved as one body. The undoped stacks' and crystalline oxides' values were calculated beforehand in the DFT code, with the same PAW files. A threshold shift is the vacuum step of a blank, which is the same stack with a layer of HfO₂, less this stack's. The blank's layer has as many cations as this one. What HSE06 adds to the blank is taken from a blank with eight. No cell was tested for whether bonds still join the silica to the hafnia.", "check_against_measurements": "At this dose the method failed its check. With La, Al and Y, mean shifts from the blank were 0.165 V off, where predicting no shift gives 0.166, though the three came out in the measured order. From the stack with no layer, which wasn't the check's zero, they were 0.05 V off. The measured values were interpolated or scaled from other doses, and the other elements and quantities are unchecked at this one. Measured with Y alone, in other stacks: −0.14 V for 0.1 nm of its oxide, and −0.22 V for 0.7 nm (Zheng et al., IEEE Transactions on Electron Devices, 2022).", "limits": "There is no silicon channel, gate metal or fixed charge, and the layer was put at the interface by hand. The potentials have no explicit long-range electrostatics. PET-MAD's energies favour large dipoles more than r²SCAN's do, so it probably exaggerates differences between layers. The slab's free faces can set its gap. The melt's height is fixed by an assumed volume for each oxide, which the added thickness mostly repeats.", "note": "This is one small glass. Its step scatters from glass to glass by 0.6 to 1.2 V, depending on the layer, so only the mean of many is a prediction. A state's shares are as the DFT code divides it among the atoms, and another division would give other shares.", "zero_of_the_shifts": "The blank only adds HfO₂ to HfO₂, which should shift nothing, yet its vacuum step lies 0.21 ± 0.05 V from that of the stack with no layer, for an unknown cause. So the zero of these shifts is unsure by about that much, and those from the blank were mostly more negative than the measured ones. This layer's mean shift is negative from the blank and positive from the stack with no layer, so the calculation doesn't show which way it moves a threshold.", "threshold_shift_of_all_cells_V": {"mean": -0.165, "standard_error": 0.071, "cells": 128, "mean_from_the_stack_with_no_layer": 0.048}, "r2SCAN": {"vacuum_step_hafnia_less_silica_eV": -0.644, "slab_gap_eV": 4.536, "highest_filled_state_shares": {"Si": 0.0, "O": 0.95, "Hf": 0.05, "Y": 0.0}, "lowest_empty_state_shares": {"Si": 0.0, "O": 0.42, "Hf": 0.57, "Y": 0.01}, "threshold_shift_V": -0.045, "largest_force_left_eV_per_angstrom": 0.107, "dopants": {"Y": {"effective_coordination_number": 5.07, "oxygen_bond_angstrom": 2.23, "share_of_its_oxygens_on_Si": 0.44, "share_of_its_oxygens_on_Hf": 0.67}}, "Si_O_Si_bridges": 44, "oxygens_on_one_Si": 8, "O_O_bonds": 0}, "structure_from_the_learned_potentials": {"cell_angstrom": [10.5, 10.5, 28.0], "elements": "Si O O O O O O O O O Si O Si O O Si Si Si O O O O Si O O O O O Si O O Si O O O Si Si O O O O O O O O Si O Si O O Si Si Si O Si Si Si Si O O Si O O Si O O O Si O O Si O O O Hf Hf Hf O O Hf Hf O O O O Hf O O O Hf O O Hf O O O Hf O O Hf Hf Hf O Hf O O O O Hf O Hf O O O Hf Hf O O O O Hf O Hf O Hf O O O O Hf O O O O O O O Hf O O O O Hf Hf Y O Y O O Y O O Y O", "tags": "1011111110001011000010010010010011111100010010001011111110001100110001112112111111112222111212121212212112212222211121222121221212221121112112221111111111", "positions_angstrom": [[6.817, 4.374, 11.815], [1.604, 3.578, 8.763], [8.953, 1.715, 9.681], [2.812, 3.22, 11.075], [7.582, 5.766, 12.288], [8.118, 9.775, 10.07], [6.9, 0.219, 12.427], [6.042, 4.66, 10.408], [5.577, 9.338, 10.643], [5.848, 6.997, 9.126], [1.526, 3.075, 7.23], [8.261, 9.441, 5.499], [9.243, 2.329, 11.136], [1.726, 1.472, 7.165], [9.958, 6.905, 11.918], [0.895, 6.817, 11.145], [8.939, 3.014, 6.145], [4.393, 4.19, 7.172], [9.164, 0.213, 7.622], [5.529, 4.785, 6.114], [4.02, 0.97, 10.589], [5.599, 0.946, 6.328], [9.341, 0.075, 6.005], [0.717, 10.036, 13.608], [7.541, 5.536, 7.684], [2.897, 3.779, 6.567], [4.006, 1.635, 13.183], [0.413, 10.182, 5.743], [8.28, 0.438, 8.943], [2.037, 7.362, 12.138], [4.138, 5.215, 8.405], [7.196, 8.347, 6.131], [0.08, 3.207, 10.965], [7.587, 8.229, 12.053], [0.606, 10.052, 10.671], [0.504, 0.228, 12.181], [1.453, 9.132, 9.603], [5.751, 4.106, 13.018], [1.435, 9.415, 7.983], [3.192, 10.084, 6.095], [8.231, 4.339, 5.442], [9.634, 1.133, 12.163], [5.116, 2.912, 7.868], [6.744, 0.899, 8.658], [8.362, 6.749, 9.895], [7.1, 5.345, 6.124], [7.702, 2.66, 7.169], [7.386, 6.855, 8.627], [2.987, 9.121, 10.123], [7.171, 6.848, 5.444], [1.456, 3.799, 10.358], [4.966, 5.731, 9.722], [3.241, 1.797, 11.743], [7.957, 3.22, 11.657], [4.309, 10.017, 9.917], [8.424, 6.916, 11.488], [7.035, 9.632, 11.289], [1.708, 10.411, 6.726], [7.702, 8.119, 7.661], [9.097, 1.572, 5.354], [5.48, 4.206, 14.655], [2.933, 5.2, 13.241], [4.488, 10.1, 8.324], [6.295, 1.896, 7.466], [0.809, 7.668, 9.77], [1.808, 1.218, 12.212], [5.653, 8.899, 6.149], [4.717, 10.113, 6.714], [10.487, 3.394, 6.656], [1.288, 5.348, 10.672], [3.407, 6.494, 12.39], [3.964, 6.141, 10.883], [4.783, 5.981, 22.646], [1.298, 5.985, 18.944], [2.021, 4.525, 14.89], [6.222, 9.484, 21.12], [2.599, 0.747, 18.474], [4.059, 4.152, 15.508], [9.047, 6.026, 18.759], [7.951, 0.716, 18.512], [2.755, 7.725, 18.437], [6.628, 0.711, 16.924], [6.421, 2.274, 18.97], [9.324, 4.376, 16.914], [2.341, 5.983, 22.595], [0.971, 2.484, 21.114], [10.034, 9.483, 22.646], [5.107, 0.734, 20.828], [3.749, 2.526, 18.269], [5.468, 6.106, 17.205], [9.088, 9.464, 18.893], [10.356, 7.734, 20.832], [7.961, 7.75, 18.523], [5.108, 7.732, 20.833], [6.066, 5.658, 15.145], [10.357, 4.234, 20.83], [5.356, 9.462, 17.031], [2.341, 2.484, 22.588], [4.564, 7.317, 13.126], [8.888, 4.232, 22.223], [6.225, 2.483, 21.124], [0.054, 6.065, 17.13], [10.034, 5.983, 22.646], [10.49, 9.45, 17.41], [9.378, 7.797, 16.935], [5.107, 4.232, 20.832], [2.383, 0.731, 20.632], [1.574, 4.313, 16.967], [0.972, 5.984, 21.12], [2.341, 9.487, 22.593], [3.635, 4.231, 22.22], [7.592, 2.486, 22.602], [7.635, 4.229, 20.639], [0.632, 5.836, 15.205], [2.597, 4.214, 18.617], [8.007, 4.272, 18.509], [7.635, 0.738, 20.639], [1.277, 2.441, 18.952], [7.634, 7.733, 20.638], [4.782, 9.482, 22.644], [3.635, 0.731, 22.218], [8.957, 2.492, 18.674], [6.222, 5.982, 21.122], [6.182, 2.817, 15.167], [3.636, 7.732, 22.221], [7.592, 9.486, 22.593], [6.501, 9.45, 18.866], [2.385, 4.235, 20.634], [1.287, 9.562, 19.009], [8.886, 7.732, 22.222], [10.036, 2.482, 22.643], [10.356, 0.732, 20.828], [6.502, 6.154, 18.964], [9.354, 0.566, 16.93], [4.783, 2.48, 22.646], [1.387, 7.844, 17.068], [1.233, 2.698, 14.873], [5.446, 2.357, 17.151], [7.592, 5.984, 22.595], [4.18, 7.719, 16.904], [6.699, 7.725, 16.87], [2.384, 7.733, 20.638], [0.972, 9.483, 21.118], [8.888, 0.733, 22.222], [5.852, 0.871, 14.174], [6.318, 4.217, 17.34], [2.232, 0.833, 14.663], [5.768, 9.376, 14.98], [1.466, 0.506, 16.816], [6.354, 7.558, 14.071], [4.206, 0.783, 16.166], [3.832, 5.786, 18.423], [0.001, 2.496, 17.014], [3.802, 9.634, 18.458]]}, "structure_after_r2SCAN": {"cell_angstrom": [10.5, 10.5, 28.0], "elements": "Si O O O O O O O O O Si O Si O O Si Si Si O O O O Si O O O O O Si O O Si O O O Si Si O O O O O O O O Si O Si O O Si Si Si O Si Si Si Si O O Si O O Si O O O Si O O Si O O O Hf Hf Hf O O Hf Hf O O O O Hf O O O Hf O O Hf O O O Hf O O Hf Hf Hf O Hf O O O O Hf O Hf O O O Hf Hf O O O O Hf O Hf O Hf O O O O Hf O O O O O O O Hf O O O O Hf Hf Y O Y O O Y O O Y O", "tags": "1011111110001011000010010010010011111100010010001011111110001100110001112112111111112222111212121212212112212222211121222121221212221121112112221111111111", "positions_angstrom": [[6.85, 4.359, 11.691], [1.604, 3.578, 8.763], [8.979, 1.686, 9.68], [2.825, 3.219, 11.074], [7.611, 5.735, 12.204], [8.134, 9.698, 9.968], [7.068, 0.28, 12.23], [6.099, 4.651, 10.278], [5.586, 9.32, 10.63], [5.848, 6.997, 9.126], [1.526, 3.075, 7.23], [8.261, 9.441, 5.499], [9.281, 2.318, 11.121], [1.726, 1.472, 7.165], [9.994, 6.926, 11.887], [0.949, 6.818, 11.154], [8.939, 3.014, 6.145], [4.393, 4.19, 7.172], [9.164, 0.213, 7.622], [5.529, 4.785, 6.114], [4.161, 1.044, 10.492], [5.599, 0.946, 6.328], [9.341, 0.075, 6.005], [0.757, 9.971, 13.498], [7.541, 5.536, 7.684], [2.897, 3.779, 6.567], [4.089, 1.627, 13.084], [0.413, 10.182, 5.743], [8.28, 0.438, 8.943], [2.082, 7.382, 12.141], [4.138, 5.215, 8.405], [7.196, 8.347, 6.131], [0.104, 3.205, 10.94], [7.622, 8.218, 11.997], [0.511, 9.998, 10.595], [0.535, 0.186, 12.092], [1.461, 9.122, 9.588], [5.702, 4.048, 12.78], [1.435, 9.415, 7.983], [3.192, 10.084, 6.095], [8.231, 4.339, 5.442], [9.717, 1.156, 12.16], [5.116, 2.912, 7.868], [6.744, 0.899, 8.658], [8.402, 6.744, 9.859], [7.1, 5.345, 6.124], [7.702, 2.66, 7.169], [7.386, 6.855, 8.627], [2.971, 9.232, 10.168], [7.171, 6.848, 5.444], [1.478, 3.8, 10.355], [4.987, 5.727, 9.689], [3.321, 1.786, 11.654], [7.989, 3.205, 11.599], [4.338, 10.04, 9.91], [8.464, 6.902, 11.452], [7.076, 9.592, 11.197], [1.708, 10.411, 6.726], [7.702, 8.119, 7.661], [9.097, 1.572, 5.354], [5.421, 4.169, 14.401], [3.2, 5.268, 13.181], [4.488, 10.1, 8.324], [6.295, 1.896, 7.466], [0.914, 7.621, 9.749], [1.928, 1.055, 12.024], [5.653, 8.899, 6.149], [4.717, 10.113, 6.714], [10.487, 3.394, 6.656], [1.324, 5.333, 10.729], [3.514, 6.597, 12.329], [3.984, 6.177, 10.819], [4.909, 5.978, 22.238], [1.364, 5.992, 18.541], [2.038, 4.435, 14.58], [6.348, 9.481, 20.712], [2.738, 0.747, 18.051], [4.065, 3.967, 15.329], [9.14, 6.024, 18.326], [8.041, 0.704, 18.087], [2.776, 7.72, 18.06], [6.67, 0.737, 16.504], [6.555, 2.269, 18.586], [9.369, 4.347, 16.493], [2.467, 5.98, 22.187], [1.097, 2.48, 20.706], [10.16, 9.479, 22.238], [5.233, 0.73, 20.42], [3.862, 2.58, 18.057], [5.503, 6.109, 16.902], [9.182, 9.449, 18.469], [10.482, 7.73, 20.424], [8.054, 7.745, 18.102], [5.234, 7.729, 20.425], [5.95, 5.643, 14.85], [10.483, 4.23, 20.422], [5.367, 9.488, 16.774], [2.467, 2.48, 22.18], [4.652, 7.502, 12.962], [9.013, 4.228, 21.815], [6.35, 2.479, 20.717], [0.103, 6.05, 16.697], [10.16, 5.979, 22.238], [10.566, 9.428, 16.987], [9.425, 7.783, 16.488], [5.233, 4.228, 20.424], [2.509, 0.727, 20.225], [1.59, 4.318, 16.584], [1.098, 5.98, 20.712], [2.467, 9.483, 22.185], [3.761, 4.227, 21.812], [7.718, 2.482, 22.194], [7.761, 4.225, 20.231], [0.629, 5.743, 14.76], [2.65, 4.206, 18.23], [8.111, 4.255, 18.108], [7.761, 0.735, 20.231], [1.372, 2.428, 18.524], [7.76, 7.729, 20.23], [4.908, 9.479, 22.236], [3.761, 0.728, 21.81], [9.058, 2.47, 18.262], [6.347, 5.978, 20.714], [6.249, 2.851, 14.908], [3.762, 7.728, 21.814], [7.718, 9.483, 22.185], [6.613, 9.458, 18.469], [2.511, 4.231, 20.226], [1.375, 9.518, 18.584], [9.012, 7.729, 21.814], [10.161, 2.478, 22.235], [10.482, 0.729, 20.42], [6.601, 6.2, 18.583], [9.392, 0.539, 16.5], [4.908, 2.477, 22.239], [1.443, 7.811, 16.631], [1.315, 2.592, 14.517], [5.494, 2.397, 16.87], [7.718, 5.98, 22.187], [4.233, 7.739, 16.566], [6.747, 7.727, 16.438], [2.51, 7.729, 20.23], [1.098, 9.48, 20.71], [9.014, 0.729, 21.815], [6.051, 0.907, 13.955], [6.382, 4.247, 17.033], [2.354, 0.713, 14.428], [5.661, 9.484, 14.706], [1.492, 0.486, 16.462], [6.41, 7.624, 14.018], [4.127, 0.766, 16.207], [3.884, 5.781, 18.065], [0.056, 2.455, 16.605], [3.874, 9.571, 18.218]]}, "run_times": ["melt and quench of 2 cells with the learned potential PET-MAD, 64 runs (154 atoms): 2,004 to 4,438 s each on 4 vCPUs (AMD EPYC, Intel Xeon).", "r²SCAN relaxation, 128 runs (154 atoms): 98 to 738 s each on 16 vCPUs (AMD EPYC, Intel Xeon).", "HSE06 single point, 4 runs (154 atoms): 364 to 607 s each on 16 vCPUs (AMD EPYC)."]}